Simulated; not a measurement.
{"subject": "Segregation of Rh to the coincidence interface of Cu(111) with bcc Ta(110)", "series": ["Guests at the coincidence interface of Cu(111) with bcc Ta(110), in which the guest changes", "Rh at the interfaces of Cu (fcc), in which the other material or the faces that meet changes"], "method": "Plane-wave PAW r²SCAN, at a cutoff of 450 eV, with no spin–orbit coupling, zero-point energy or entropy. The periodic cell has 138 sites and one guest for every 0.78 nm² of the interface, 8.8 Å from its images. Its size is fixed, and its second interface, whose atoms are held, is 14.7 Å away across the Cu. The learned potential PET-MAD proposed forms at the interface from 43 starts. r²SCAN relaxed 7 of those forms, mostly the likeliest to be lowest. The perfect crystal, in a cell of 108 sites, was searched likewise. The starts had the guest both on sites and in holes, and an atom that it replaces goes to the perfect crystal. A guest beside a vacancy wasn't tried, and a large one may lie lower there. Nor was it tried on the sites of the Ta or inside that, where it may lie lower. Relaxations ran to 0.015 eV/Å, looser than the program's default, on 5 k-points with a Gaussian smearing of 0.25 eV. Each energy is a single point on 31 k-points, at a smearing of 0.15 eV, with a search for lower electronic states, extrapolated to no smearing. In those the program solves a few k-points and interpolates to the rest, which isn't its default, and the search's trials take a coarser mesh. The other cells' meshes are about as dense. The other methods are such single points on r²SCAN's lowest structures, scaled to their own volume of Cu: PBEsol (360 eV, lengths × 0.9964) and RPBE (360 eV, lengths × 1.0269). Neighbours are an element's atoms up to 1.25 times as far as its nearest. A segregation energy is a form's energy less that of the guest's lowest form in the perfect crystal, so a negative one means that the interface binds it. Whether the guest would dissolve or precipitate isn't tested.", "known_errors": "In our tests on 6 cases at interfaces, twice the area moved the lowest segregation energy by 0.04 eV on average (8% of the mean size, and at most 0.11 eV), and the change in the work of separation by 0.07 eV on average (8% of the mean size, and at most 0.18 eV). Harder searches on other potentials found a form over 0.05 eV lower, in the bulk or at the interface, in none of 20 random cases, and on the faces in 4 of 20. None of those tests had a compound wire or SiO2. ", "lab_check": "Too few measurements could be compared to pass or fail our segregation energies at interfaces. Against the only one, a loosely measured enthalpy at Al's interface with Al₂O₃, r²SCAN bound the guest too weakly, by 57% of the measured size.", "clean_interface": {"method": "r²SCAN", "surface_cells_of_wire_and_partner": [14, 10], "angle_between_their_shortest_lattice_vectors_deg": 10.2, "wire_strain_percent": 0, "partner_principal_strains_percent": [3.1, -2.7], "wire_thickness_A": 14.7, "partner_thickness_A": 9.2, "wire_atoms_in_a_full_layer": 14, "wire_atoms_added_at_the_interface": 0, "wires_outer_layers": [{"atoms": 14, "spacing_from_the_partners_first_layer_A": 2.31}], "pairs_across_the_interface": {"Cu-Ta": {"shortest_A": 2.53, "within_3.62_A": {"pairs_per_nm2": 58.1, "mean_A": 2.99}}}, "work_of_separation_J_m2": 3.49, "work_of_parting_one_layer_within_the_wire_J_m2": 3.08, "found_by": "learned potentials' searches over translations and the number of the wire's atoms, with the lowest forms relaxed in r²SCAN. The orientation and termination were chosen, and the interface was kept sharp."}, "in_the_perfect_crystal": [{"form": "in place of Cu", "r²SCAN": {"site_without_the_guest": {"neighbours": "12 Cu at a mean 2.53 Å", "Voronoi_volume_A3": 11.4}, "guest_to_neighbours_A": {"Cu": [2.56, 2.56, 2.56, 2.56, 2.56, 2.56, 2.56, 2.56, 2.56, 2.56, 2.56, 2.56]}, "guest_Voronoi_volume_A3": 11.8, "largest_move_of_the_host_A": 0.03, "guest_Bader_charge_e": -0.42}}], "at_the_interface": [{"form": "in place of Cu, 1.0 Å from the plane (the roomiest site)", "such_places_per_nm2": 1.29, "r²SCAN": {"site_without_the_guest": {"neighbours": "9 Cu at a mean 2.60 Å and 4 Ta at a mean 2.98 Å", "Voronoi_volume_A3": 13.2}, "guest_to_neighbours_A": {"Ta": [2.52, 2.78, 3.0, 3.12], "Cu": [2.54, 2.55, 2.6, 2.65, 2.66, 2.66, 2.77, 2.81, 2.81]}, "guest_Voronoi_volume_A3": 13.6, "largest_move_of_the_host_A": 0.16, "guest_Bader_charge_e": -0.79, "segregation_energy_eV": -0.86}}, {"form": "in place of Cu, 1.0 Å from the plane", "such_places_per_nm2": 1.29, "r²SCAN": {"site_without_the_guest": {"neighbours": "9 Cu at a mean 2.60 Å and 4 Ta at a mean 2.97 Å", "Voronoi_volume_A3": 13.2}, "guest_to_neighbours_A": {"Ta": [2.51, 2.84, 3.02, 3.11], "Cu": [2.54, 2.55, 2.59, 2.65, 2.65, 2.67, 2.75, 2.81, 2.84]}, "guest_Voronoi_volume_A3": 13.6, "largest_move_of_the_host_A": 0.08, "guest_Bader_charge_e": -0.78, "segregation_energy_eV": -0.85}}, {"form": "in place of Cu, 1.0 Å from the plane", "such_places_per_nm2": 1.29, "r²SCAN": {"site_without_the_guest": {"neighbours": "9 Cu at a mean 2.58 Å and 3 Ta at a mean 2.84 Å", "Voronoi_volume_A3": 13.0}, "guest_to_neighbours_A": {"Cu": [2.53, 2.55, 2.59, 2.6, 2.68, 2.72, 2.76, 2.77, 2.83], "Ta": [2.56, 2.76, 2.82]}, "guest_Voronoi_volume_A3": 13.5, "largest_move_of_the_host_A": 0.15, "guest_Bader_charge_e": -0.79, "segregation_energy_eV": -0.82}}, {"form": "in place of Cu, 1.0 Å from the plane", "such_places_per_nm2": 1.29, "r²SCAN": {"site_without_the_guest": {"neighbours": "9 Cu at a mean 2.58 Å and 3 Ta at a mean 2.84 Å", "Voronoi_volume_A3": 12.9}, "guest_to_neighbours_A": {"Cu": [2.53, 2.56, 2.58, 2.59, 2.67, 2.74, 2.75, 2.8, 2.81], "Ta": [2.54, 2.77, 2.87]}, "guest_Voronoi_volume_A3": 13.5, "largest_move_of_the_host_A": 0.15, "guest_Bader_charge_e": -0.78, "segregation_energy_eV": -0.81}}, {"form": "in place of Cu, 1.1 Å from the plane", "such_places_per_nm2": 1.29, "r²SCAN": {"site_without_the_guest": {"neighbours": "9 Cu at a mean 2.56 Å and 3 Ta at a mean 2.91 Å", "Voronoi_volume_A3": 13.0}, "guest_to_neighbours_A": {"Ta": [2.51, 2.84, 2.92], "Cu": [2.52, 2.57, 2.58, 2.62, 2.64, 2.67, 2.73, 2.78, 2.83]}, "guest_Voronoi_volume_A3": 13.6, "largest_move_of_the_host_A": 0.27, "guest_Bader_charge_e": -0.77, "segregation_energy_eV": -0.8}}, {"form": "in place of Cu, 1.1 Å from the plane", "such_places_per_nm2": 1.29, "r²SCAN": {"site_without_the_guest": {"neighbours": "9 Cu at a mean 2.57 Å and 3 Ta at a mean 2.89 Å", "Voronoi_volume_A3": 13.1}, "guest_to_neighbours_A": {"Ta": [2.49, 2.89, 2.92], "Cu": [2.54, 2.56, 2.59, 2.61, 2.64, 2.66, 2.75, 2.76, 2.84]}, "guest_Voronoi_volume_A3": 13.6, "largest_move_of_the_host_A": 0.2, "guest_Bader_charge_e": -0.76, "segregation_energy_eV": -0.79}}, {"form": "in place of Cu, 3.4 Å from the plane (the tightest site)", "such_places_per_nm2": 1.29, "r²SCAN": {"site_without_the_guest": {"neighbours": "12 Cu at a mean 2.52 Å", "Voronoi_volume_A3": 11.2}, "guest_to_neighbours_A": {"Cu": [2.52, 2.52, 2.53, 2.53, 2.54, 2.55, 2.55, 2.56, 2.56, 2.57, 2.59, 2.61]}, "guest_Voronoi_volume_A3": 11.7, "largest_move_of_the_host_A": 0.21, "guest_Bader_charge_e": -0.44, "segregation_energy_eV": 0.11}}], "lowest_form": {"segregation_energy_eV": {"r²SCAN": -0.86, "PBEsol": -0.85, "RPBE": -0.83}, "agreement": "The methods agree on the sign. In r²SCAN, PBEsol and RPBE the interface binds the guest. They span 0.03 eV, or 3% of the largest."}, "cohesion": {"method": "The cell is parted between its two materials by 13 Å of vacuum, with a dipole correction, and relaxed. The change in the work of separation is the guest's energy on the faces less that in its lowest form at the interface (Rice and Wang's measure), so a positive one strengthens it and a negative one embrittles it. This is ideal brittle parting, with no plasticity, and it matters only as far as the guest gathers there. r²SCAN relaxed 4 of the potential's forms on the faces. The two materials stay joined at the cell's second interface.", "lab_check": "This sort missed its lab check, of the sign of a guest's effect on adhesion. With the guest in the lowest form that counted on either face, r²SCAN (in some cases r²SCAN+rVV10) had the right sign in 12 of 13 cases where it lowers a measured adhesion, and in 6 of 11 where it raises one (3 of 11 before we found values on oxides' faces unsound, and stopped counting them). With the guest kept on the wire's face those were 9 of 13 and 9 of 11. Most of the measurements are loose, and a bare face can be far more reactive than a real one.", "doubts": ["Some of these results are doubtful; see the notes after them."], "with_the_guest_on_the_face_of_the_wire": {"form": "in place of Cu, in the outermost plane of the face of Cu", "r²SCAN": {"site_without_the_guest": {"neighbours": "9 Cu at a mean 2.52 Å"}, "guest_to_neighbours_A": {"Cu": [2.54, 2.54, 2.54, 2.55, 2.55, 2.55, 2.55, 2.55, 2.55]}, "largest_move_of_the_host_A": 0.08, "guest_Bader_charge_e": -0.4, "change_in_work_function_eV": 0.03, "segregation_energy_eV": 0.1}, "change_in_work_of_separation_eV_per_guest": {"r²SCAN": 0.96, "PBEsol": 0.99, "RPBE": 0.97}, "at_this_coverage": {"r²SCAN": {"J_m2": 0.2, "percent_of_the_clean_work": 5.7}}, "agreement": "The methods agree on the sign. In r²SCAN, PBEsol and RPBE it raises the work of this parting, which isn't the easiest. They span 0.03 eV, or 3% of the largest."}, "with_the_guest_on_the_face_of_the_other_material": {"form": "added, 1.7 Å beyond the outermost plane of the face of Ta", "r²SCAN": {"guest_to_neighbours_A": {"Ta": [2.48, 2.48, 2.79, 2.79]}, "largest_move_of_the_host_A": 0.1, "guest_Bader_charge_e": -1.02, "change_in_work_function_eV": -0.3, "segregation_energy_eV": -1.04}, "change_in_work_of_separation_eV_per_guest": {"r²SCAN": -0.17, "PBEsol": 0.06}, "at_this_coverage": {"r²SCAN": {"J_m2": -0.04, "percent_of_the_clean_work": -1.0}}}, "notes_on_the_results": {"doubts": ["The clean Cu parts more easily within itself, so this isn't where the joint would break, and its own atoms may also gain by staying on the other face."]}}, "structure": {"about": "The lowest form at the interface, relaxed in r²SCAN, in Å, from the guest outwards. The interface is normal to z.", "cell": [[7.585, 4.379, 0.0], [-2.528, 8.758, 0.0], [0.913, 1.747, 23.986]], "atoms": "Rh 0.00 0.00 0.00; Ta 1.42 0.34 2.06; Cu -2.51 0.18 -0.36; Cu -1.20 -2.24 -0.15; Cu 1.32 2.24 -0.22; Cu -1.14 2.33 -0.53; Cu 1.67 -2.06 -0.19; Cu 0.18 -1.41 -2.25; Cu -1.09 0.78 -2.42; Ta -1.83 -0.55 2.03; Cu 1.42 0.77 -2.29; Cu 2.80 0.16 -0.21; Ta -0.83 2.10 1.98; Ta 0.37 -2.31 2.06; Cu -2.35 -1.38 -2.34; Cu 2.73 -1.36 -2.35; Cu 0.20 2.96 -2.52; Cu -3.66 -2.03 -0.26; Cu 0.34 -4.19 -0.29; Cu -3.55 2.36 -0.36; Ta -0.23 -0.10 4.35; Ta 2.44 2.99 2.03; Cu -1.09 -3.56 -2.34; Ta 3.68 -1.38 2.01; Cu 0.22 4.40 -0.58; Cu -3.63 0.84 -2.44; Cu 1.46 -3.53 -2.46; Cu -2.35 3.06 -2.49; Cu -1.08 -0.66 -4.43; Cu 1.42 -0.66 -4.39; Cu 2.69 2.98 -2.38; Cu 4.09 -2.22 -0.40; Cu 3.98 0.83 -2.33; Ta -2.90 -3.15 2.05; Cu 0.20 1.52 -4.49; Ta -4.16 1.22 1.98; Cu -2.33 -4.40 -0.25; Ta 0.78 2.54 4.30; Ta 2.04 -1.86 4.32; Ta 0.16 4.76 1.93; Cu 2.64 4.42 -0.32; Ta -2.51 1.65 4.27; Cu 0.16 -2.83 -4.43; Ta -1.25 -2.73 4.35; Cu -2.32 1.55 -4.49; Ta -0.66 -4.92 1.99; Ta 3.04 0.78 4.34; Cu 2.69 1.53 -4.42; Ta -3.51 -0.97 4.31; Cu -2.36 -2.84 -4.42; Cu -3.60 -0.65 -4.45; Cu 1.47 5.19 -2.52; Cu 2.72 -2.82 -4.49; Cu -1.06 3.75 -4.52; Cu 3.96 -0.64 -4.44; Cu 1.48 3.73 -4.53; Ta -1.50 4.27 4.26; Cu 0.18 0.08 -6.52; Cu -2.34 -5.74 -2.44; Cu -4.85 1.56 -4.52; Cu -1.08 -5.01 -4.49; Ta 1.40 0.35 6.66; Cu -1.09 -2.11 -6.49; Ta -1.89 -0.54 6.65; Cu -2.33 0.10 -6.53; Ta 1.79 5.17 4.27; Ta -0.88 2.09 6.59; Cu 1.43 -2.11 -6.50; Cu 2.69 0.08 -6.48; Cu -1.05 2.29 -6.57; Ta 0.39 -2.28 6.65; Cu 1.47 2.28 -6.56; Ta -2.26 -5.35 4.30; Ta 2.41 2.97 6.62; Ta 3.67 -1.42 6.63; Cu -3.62 -2.10 -6.50; Cu 0.19 -4.29 -6.53; Cu -3.58 2.29 -6.56; Ta -4.16 1.22 6.59; Ta -2.89 -3.18 6.67; Cu 3.99 -2.10 -6.53; Cu 0.21 4.47 -6.56; Ta 0.13 4.72 6.59; Cu -2.36 -4.29 -6.50; Cu -4.84 0.10 -6.57; Ta -0.62 -4.91 6.60; Cu 0.18 -1.37 -8.56; Cu -1.06 0.84 -8.62; Cu 1.46 0.83 -8.60; Ta -0.26 -0.07 8.97; Cu -2.34 -1.34 -8.56; Cu 2.71 -1.38 -8.54; Cu 0.22 3.02 -8.64; Ta 0.75 2.56 8.90; Cu -1.08 -3.57 -8.54; Ta 2.04 -1.86 8.92; Ta -2.55 1.65 8.87; Cu 1.47 -3.57 -8.57; Cu -3.57 0.84 -8.66; Cu -2.31 3.02 -8.63; Ta -1.23 -2.75 8.98; Ta 3.03 0.76 8.95; Cu 2.74 3.03 -8.64; Ta -3.56 -0.99 8.91; Cu -3.62 -3.55 -8.53; Ta -1.50 4.27 8.87; Cu 1.48 5.20 -8.62; Ta 1.78 5.15 8.89; Cu -2.33 -5.76 -8.58; Ta -2.25 -5.38 8.92; Cu -1.06 -0.61 -10.62; Cu 1.48 -0.66 -10.61; Cu 0.21 1.56 -10.71; Cu 0.21 -2.87 -10.57; Cu 2.76 1.58 -10.67; Cu -2.35 -2.80 -10.53; Cu -2.31 1.59 -10.79; Cu 3.96 -0.64 -10.54; Cu -1.20 1.94 11.09; Cu 2.72 -2.84 -10.62; Cu -3.56 -0.59 -10.75; Cu -1.06 3.75 -10.73; Cu -2.51 -0.25 11.17; Cu 1.47 3.74 -10.74; Cu -0.11 -0.41 11.47; Cu 1.23 1.73 11.30; Cu 2.31 -0.41 11.28; Cu 0.96 -2.64 11.18; Cu -1.07 -5.05 -10.63; Cu -1.48 -2.49 11.49; Cu -0.02 4.13 11.11; Cu -4.87 1.54 -10.72; Cu -4.01 1.76 11.11; Cu 3.63 -2.43 11.19; Cu 3.70 1.90 11.27; Cu 2.44 3.95 11.17; Cu -2.85 3.95 11.09; Cu 4.80 -0.23 11.33"}, "run_times": ["relaxations with the learned potential PET-MAD, which propose the guest's sites, 3 runs (108 to 138 atoms): 118 to 227 s each on 16 vCPUs (AMD EPYC, Intel Xeon).", "r²SCAN relaxation, 13 runs (108 to 138 atoms): 81 to 587 s each on 8 vCPUs (AMD EPYC, Intel Xeon).", "r²SCAN single point, with a search for lower electronic states, in the DFT code, 11 runs (108 to 139 atoms): 354 to 6,931 s each on 16 vCPUs (AMD EPYC, Intel Xeon, Intel Xeon Platinum 8259CL).", "r²SCAN single point, with a search for lower electronic states, in the DFT code, 2 runs (108 to 138 atoms): 32 to 59 s each on one H200.", "PBEsol stresses of the perfect crystal, for its lattice, in the DFT code (1 atoms): 4 s on 16 vCPUs (AMD EPYC).", "PBEsol single point, with a search for lower electronic states, in the DFT code, 2 runs (108 atoms): 319 to 886 s each on 8 vCPUs (AMD EPYC, Intel Xeon).", "RPBE stresses of the perfect crystal, for its lattice, in the DFT code (1 atoms): 5 s on 16 vCPUs (AMD EPYC).", "RPBE single point, with a search for lower electronic states, in the DFT code, 2 runs (108 atoms): 466 to 1,601 s each on 8 vCPUs (AMD EPYC, Intel Xeon).", "PBEsol single point, with a search for lower electronic states, in the DFT code (138 atoms): 724 s on 16 vCPUs (AMD EPYC).", "PBEsol single point, with a search for lower electronic states, in the DFT code, 5 runs (138 to 139 atoms): 29 to 53 s each on one H100.", "RPBE single point, with a search for lower electronic states, in the DFT code (138 atoms): 1,270 s on 16 vCPUs (Intel Xeon).", "RPBE single point, with a search for lower electronic states, in the DFT code, 4 runs (138 to 139 atoms): 28 to 46 s each on one H100.", "r²SCAN relaxation (138 atoms): 17 s on one H200.", "r²SCAN relaxation, 5 runs (138 to 139 atoms): 378 to 611 s each on 16 vCPUs (AMD EPYC, Intel Xeon, Intel Xeon 6975P-C).", "r²SCAN single point, with a search for lower electronic states, in the DFT code (138 atoms): 87 s on one H100.", "RPBE single point, with a search for lower electronic states, in the DFT code (138 atoms): 44 s on one H200."]}